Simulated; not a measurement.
{"material": "amorphous MgAl₂O₄", "defect": "Y in place of Al", "method": "These results are calculated by density functional theory, in the hybrid HSE06 unless a key names another functional. The film is modelled by 6 periodic cells, with no surface, which were chosen from 8 for a low energy and a wide gap. First the learned potential PET-MAD-S 1.6 quenched them from the melt at about 60 K/ps, with springs to keep hot anions from pairing. r²SCAN then aged each by keeping whichever of over 100 local disturbances lowered it, and r²SCAN+rVV10 relaxed it to zero stress. Plain r²SCAN then relaxed its atoms once more. Each site is a random Al atom of a cell. The film only relaxes about the defect, and isn't melted or annealed with it, so an impurity that was there during growth may be bonded otherwise. Our plane-wave PAW DFT code relaxed each charge at fixed volume and spin, first in r²SCAN (500 eV) from distorted starts and from the neighbouring charges' structures, and then in HSE06 (450 eV) from the best of those, at the k-point (¼, ¼, ¼), with Γ too for the band edges. Spin–orbit coupling and zero-point motion are left out. Charged cells have Kumagai and Oba's correction, and vertical levels that of Gake et al., both in our own code, with the film's dielectric constants from perturbation theory in r²SCAN, at Γ in one to three of its cells.", "known_error": "In our tests, mostly on vacancies, H and main-group guests in oxides and nitrides, a site's thermodynamic level in HSE06 moved by 0.05 eV in VASP at the same structures (root mean square), by 0.2 in a cell four times as large, and by 0.2 with 60% more starts, which moved a mean of six sites by 0.1. Most hardly moved, and a few by 1 eV or more. Those starts moved HSE06's vertical levels by 0.4 eV, and formation energies in both HSE06 and r²SCAN by 0.2, apart from two sites in Si₃N₄. Where we compared them, HSE06's gaps of such cells lay from about 1.5 eV under measured ones (SiO₂ and AlN) to about 1 over (Nb₂O₅), so whether a level near an edge is in a real film's gap isn't settled.", "check_against_measurements": "In HSE06, eleven vertical levels in amorphous oxides were 0.9 eV from measured absorption, photoemission and detrapping energies (root mean square), which misses our bar of 0.6, though an absorption also has the attraction that these leave out. The error in a change was 1.2 eV, against 2.1 for predicting none. HSE06's thermodynamic levels in two silicate glasses failed against redox potentials in melts: under 80% of pairs were in order, and changes were worse than predicting none. A melt compensates each charge and these cells don't, and the errors follow the defect's charge, by about 1 eV for each unit.", "definitions": "A level is the Fermi level at which two relaxed charges are equal in energy, whatever barrier lies between them. A vertical level keeps the atoms of its first charge, and has no attraction between electron and hole. Each method's edges are its own highest filled and lowest empty levels of the same cell with nothing added. They can be tail states, and they and the film's own traps can lie on the miscoordinated atoms that a fast quench leaves. U is the level at which a charge gains an electron less that at which it loses one. It is given only at sites where every carrier is on or beside the defect, and the spin on the Y changes in both steps with no bond between anions made or broken, so its mean needn't be the difference of the mean levels. A carrier counts as spread if under about half of it lies in a sphere of 15 atoms' volume. So small a cell can't hold a shallow, hydrogen-like state. A state with no unpaired electron is spin-restricted. Each method has its own state of each charge, which is the lowest that it found, except that one with a spread carrier has to be 0.7 eV lower to count, and one with a carrier trapped elsewhere 0.5 eV. Charges that weren't tried can be lower, as the film itself can trap further carriers. A bond is any contact within 0.45 Å of the covalent radii's sum that no third atom bridges at over 80°. Formation energies have the Fermi level at the method's own valence edge, and exchange atoms with hcp Y and fcc Al. They leave out what the glass itself gained, where undoing the defect shows a gain. If the Y held all the change, its formal valence would be the charge plus 3. An atom's spin or share is that in its Voronoi cell.", "charges_tried": ["+1", "0", "−1"], "site": "5 of 6", "place_angstrom": [1.55, 3.83, 8.98], "bonds_of_the_Al_that_was_there_in_r2scan": "O at 1.91, O at 1.91, O at 1.93, O at 1.94, O at 2.00, O at 2.02 Å", "the_host_cells_atoms_by_number_of_bonds_in_r2scan": {"Al": {"4": 20, "5": 8, "6": 2}, "Mg": {"4": 2, "5": 10, "6": 3}, "O": {"2": 1, "3": 31, "4": 27, "5": 1}}, "structure_before_relaxing_made_from_the_r2scan_host": {"lattice_angstrom": [[10.273, 0.013, -0.194], [0.013, 10.474, -0.125], [-0.193, -0.126, 10.671]], "positions_angstrom": {"Al1": [0.0, 4.63, 5.77], "Al2": [-0.74, 8.29, 9.81], "Al3": [2.14, 2.19, 1.51], "Al4": [6.26, 0.18, 3.02], "Al5": [10.37, 5.87, 7.88], "Al6": [6.32, 7.61, 3.11], "Al7": [8.72, 0.2, 7.76], "Al8": [4.37, 4.16, 2.86], "Al9": [6.76, 8.3, 8.39], "Al10": [5.76, 2.62, 5.35], "Al11": [2.84, 1.79, 7.32], "Al12": [0.47, 4.34, 3.22], "Al13": [10.03, 9.59, 5.13], "Al14": [5.67, 7.75, 0.19], "Al15": [7.42, 4.69, 3.81], "Al16": [0.39, 2.0, 6.72], "Al17": [4.22, 7.07, 7.0], "Al18": [1.99, 5.23, 0.73], "Al19": [8.89, 7.08, 4.88], "Al20": [1.87, 9.85, 3.3], "Al21": [3.37, 7.09, 2.07], "Al22": [8.21, 9.26, 1.19], "Al23": [4.04, 2.25, 9.88], "Al24": [7.39, 5.6, 9.56], "Al25": [3.21, 9.49, 5.88], "Al26": [6.65, 3.67, 0.79], "Al27": [2.37, 7.4, 9.91], "Al28": [8.36, 1.2, 10.35], "Al29": [5.61, 0.79, 7.33], "Mg30": [6.28, 5.41, 6.61], "Mg31": [3.41, 10.07, 0.82], "Mg32": [1.05, 0.64, 9.88], "Mg33": [7.96, 3.09, 7.39], "Mg34": [3.9, 9.6, 8.66], "Mg35": [5.98, 0.21, 10.63], "Mg36": [9.9, 3.89, 0.16], "Mg37": [1.71, 7.2, 4.77], "Mg38": [6.58, 9.02, 5.76], "Mg39": [1.33, 8.95, 7.93], "Mg40": [2.93, 4.34, 5.94], "Mg41": [3.59, 1.8, 4.21], "Mg42": [4.37, 4.91, 9.1], "Mg43": [9.98, 1.05, 2.37], "Mg44": [0.39, 7.25, 2.09], "O45": [5.7, 1.5, 4.0], "O46": [10.15, 7.26, 3.76], "O47": [1.33, 4.84, 7.26], "O48": [9.46, 6.09, 6.3], "O49": [1.82, 7.02, 0.8], "O50": [4.99, 0.96, 9.04], "O51": [2.54, 5.44, 9.72], "O52": [7.84, 9.97, 10.31], "O53": [6.24, 9.16, 3.88], "O54": [4.87, 9.74, 6.64], "O55": [8.09, 7.31, 9.12], "O56": [8.47, 1.66, 8.68], "O57": [9.7, 8.46, 0.71], "O58": [0.56, 7.33, 8.94], "O59": [0.38, 5.21, 1.72], "O60": [7.21, 9.8, 7.57], "O61": [4.3, 3.75, 4.61], "O62": [-0.16, 4.63, 9.3], "O63": [9.19, 4.47, 3.9], "O64": [2.23, 8.13, 3.03], "O65": [3.18, 5.26, 2.06], "O66": [3.04, 1.4, 0.02], "O67": [9.75, 0.51, 6.35], "O68": [9.53, 3.25, 6.27], "O69": [-0.35, 9.75, 8.82], "O70": [7.2, 2.04, 0.5], "O71": [3.58, 2.65, 2.39], "O72": [1.2, 8.77, 5.97], "O73": [5.58, 8.85, 9.58], "O74": [4.86, 6.79, 2.92], "O75": [3.26, 3.12, 8.54], "O76": [2.59, 0.02, 7.49], "O77": [5.27, 10.39, 1.46], "O78": [1.7, 3.54, 0.2], "O79": [7.38, 6.5, 4.08], "O80": [0.81, 2.7, 2.74], "O81": [6.86, 1.73, 6.55], "O82": [6.26, 4.2, 2.49], "O83": [1.39, 5.01, 4.65], "O84": [1.92, 0.38, 2.01], "O85": [6.06, 7.38, 7.02], "O86": [0.24, 10.21, 3.8], "O87": [3.47, 7.71, 5.59], "O88": [10.11, 1.62, 0.37], "O89": [4.01, 7.94, 0.6], "O90": [4.95, 3.56, 10.54], "O91": [1.08, 2.06, 8.36], "O92": [7.18, 4.68, 8.12], "O93": [6.96, 7.98, 1.43], "O94": [2.16, 9.3, 9.86], "O95": [4.42, 1.91, 6.47], "O96": [6.82, 4.07, 5.32], "O97": [4.34, 5.33, 7.08], "O98": [3.04, -0.04, 4.55], "O99": [5.75, 6.18, 9.93], "O100": [3.27, 7.72, 8.31], "O101": [1.92, 2.39, 5.91], "O102": [8.03, 0.1, 2.45], "O103": [8.56, 8.67, 5.49], "O104": [8.01, 4.65, 0.22], "Y105": [1.55, 3.83, 8.98]}}, "gap_in_hse06_ev": 5.15, "gap_in_r2scan_ev": 4.05, "levels": [{"charges": "+1/0", "above_valence_edge_in_hse06_ev": 0.81, "below_conduction_edge_in_hse06_ev": 4.34, "above_valence_edge_in_r2scan_ev": 0.09, "notes_on_hse06": ["Here a carrier lies mainly on the film's atoms beyond the defect's first neighbours at charge +1, in a trap that the film has anyway or that the defect made."]}, {"charges": "0/−1", "above_valence_edge_in_hse06_ev": 5.7, "below_conduction_edge_in_hse06_ev": -0.56, "above_valence_edge_in_r2scan_ev": 4.75, "notes_on_hse06": ["Here it lies above the conduction edge, so charge −1 is at best metastable."]}], "vertical_levels": [{"from_charge": "−1", "to_charge": "0", "above_valence_edge_in_hse06_ev": 4.03, "below_conduction_edge_in_hse06_ev": 1.12}], "gained_by_the_glass_itself_in_hse06_ev": 0.03, "gained_by_the_glass_itself_in_r2scan_ev": 0.02, "states_in_hse06": [{"charge": "+1", "unpaired_electrons": 1, "carriers": "some trapped elsewhere in the film", "lowest_of_the_charges_tried_at_fermi_levels": "below 0.81 eV", "formation_energy_in_r2scan_ev": -1.19, "correction_included_in_hse06_ev": 0.45, "bonds_of_the_added_Y": "O at 2.18, O at 2.23, O at 2.23, O at 2.25, O at 2.30, O at 2.47, O at 2.83 Å", "atoms_with_most_spin": [{"atom": "O71", "spin": 0.83, "from_the_added_atom_angstrom": 4.7, "bonds": "Al at 1.95, Mg at 2.02, Al at 2.13 Å"}], "other_minima": [{"uncorrected_energy_over_this_in_hse06_ev": 1.04, "unpaired_electrons": 1, "carriers": "on or beside the defect"}, {"uncorrected_energy_over_this_in_hse06_ev": 1.2, "unpaired_electrons": 1, "carriers": "on or beside the defect"}], "unpaired_electrons_tried_in_either_method": [1], "starts": {"HSE06": 3, "r²SCAN": 9}, "largest_force_ev_per_angstrom": 0.049, "relaxed_positions_of_atoms_that_moved_over_0.15_angstrom": {"Al1": [-0.13, 4.83, 5.85], "Al2": [-0.79, 8.45, 9.84], "Al3": [1.78, 2.17, 1.38], "Al5": [9.84, 6.31, 7.89], "Al6": [6.23, 7.51, 3.04], "Al8": [4.52, 4.55, 2.84], "Al19": [8.75, 7.14, 4.8], "Al24": [7.51, 5.5, 9.43], "Al25": [3.42, 9.57, 5.88], "Al28": [8.64, 1.14, 10.38], "Mg32": [1.16, 0.52, 9.77], "Mg35": [6.15, 0.25, 10.57], "Mg36": [9.72, 4.39, 0.26], "Mg37": [1.62, 7.22, 4.9], "Mg40": [2.96, 4.25, 5.67], "Mg41": [3.73, 1.62, 3.67], "Mg42": [4.53, 4.83, 9.03], "Mg43": [9.82, 1.06, 2.49], "O47": [0.94, 5.49, 7.21], "O48": [8.96, 6.15, 6.26], "O51": [2.64, 5.48, 9.82], "O52": [8.0, 9.93, 10.33], "O53": [6.01, 9.05, 3.78], "O55": [8.22, 7.34, 8.85], "O58": [0.55, 7.45, 9.06], "O59": [0.35, 5.34, 1.86], "O61": [4.22, 3.61, 4.33], "O62": [-0.86, 5.03, 9.27], "O66": [2.95, 1.53, 0.03], "O67": [9.66, 0.57, 6.22], "O68": [9.66, 3.39, 6.54], "O70": [7.51, 2.06, 0.55], "O71": [3.46, 2.86, 2.09], "O72": [0.93, 8.67, 6.05], "O74": [4.85, 6.47, 2.96], "O77": [5.33, 10.57, 1.36], "O78": [1.32, 3.67, 0.24], "O84": [2.27, 0.51, 2.21], "O88": [10.41, 1.27, 0.47], "O89": [4.12, 7.96, 0.74], "O91": [1.13, 1.8, 8.26], "O92": [6.85, 4.51, 8.14], "O97": [4.23, 5.3, 6.92], "O99": [5.87, 6.25, 9.75], "O101": [1.91, 2.55, 6.01], "O103": [8.41, 8.77, 5.25], "O104": [7.87, 4.78, 0.31], "Y105": [1.3, 3.97, 8.73]}}, {"charge": "0", "unpaired_electrons": 0, "lowest_of_the_charges_tried_at_fermi_levels": "above 0.81 eV", "formation_energy_in_r2scan_ev": -1.1, "bonds_of_the_added_Y": "O at 2.18, O at 2.22, O at 2.23, O at 2.24, O at 2.29, O at 2.44, O at 2.91 Å", "unpaired_electrons_tried_in_either_method": [0], "starts": {"HSE06": 1, "r²SCAN": 8}, "largest_force_ev_per_angstrom": 0.034, "relaxed_positions_of_atoms_that_moved_over_0.15_angstrom": {"Al1": [-0.14, 4.82, 5.86], "Al2": [-0.77, 8.44, 9.85], "Al3": [1.94, 2.2, 1.49], "Al5": [9.86, 6.28, 7.92], "Al19": [8.74, 7.12, 4.82], "Al24": [7.55, 5.46, 9.49], "Al25": [3.36, 9.54, 5.87], "Mg36": [9.78, 4.25, 0.33], "Mg40": [2.95, 4.31, 5.77], "Mg41": [3.66, 1.74, 4.04], "O47": [0.95, 5.44, 7.23], "O48": [8.98, 6.13, 6.29], "O51": [2.66, 5.49, 9.83], "O55": [8.23, 7.33, 8.88], "O58": [0.55, 7.44, 9.07], "O59": [0.39, 5.32, 1.88], "O62": [-0.82, 5.01, 9.34], "O66": [2.93, 1.51, 0.0], "O67": [9.65, 0.56, 6.24], "O68": [9.65, 3.37, 6.51], "O71": [3.43, 2.69, 2.34], "O72": [0.98, 8.68, 6.06], "O78": [1.43, 3.66, 0.29], "O80": [0.65, 2.71, 2.77], "O88": [10.26, 1.39, 0.41], "O91": [1.12, 1.8, 8.25], "O92": [6.9, 4.52, 8.18], "O99": [5.92, 6.23, 9.83], "O103": [8.44, 8.73, 5.36], "O104": [7.91, 4.69, 0.36], "Y105": [1.32, 3.96, 8.79]}}, {"charge": "−1", "unpaired_electrons": 1, "carriers": "on or beside the defect", "formation_energy_in_r2scan_ev": 3.65, "correction_included_in_hse06_ev": -0.02, "bonds_of_the_added_Y": "O at 2.25, O at 2.28, O at 2.28, O at 2.36, O at 2.40, O at 2.51, O at 2.83, Mg at 3.24 Å", "atoms_with_most_spin": [{"atom": "Y105", "spin": 0.28}, {"atom": "Mg40", "spin": 0.26, "from_the_added_atom_angstrom": 3.2, "bonds": "O at 1.94, O at 2.08, O at 2.09, O at 2.49, Y at 3.24 Å"}], "other_minima": [{"uncorrected_energy_over_this_in_hse06_ev": -0.48, "unpaired_electrons": 1, "carriers": "some trapped elsewhere in the film"}], "unpaired_electrons_tried_in_either_method": [1], "starts": {"HSE06": 2, "r²SCAN": 9}, "largest_force_ev_per_angstrom": 0.036, "relaxed_positions_of_atoms_that_moved_over_0.15_angstrom": {"Al1": [-0.18, 4.92, 5.86], "Al2": [-0.73, 8.54, 9.87], "Al5": [9.69, 6.44, 7.95], "Al14": [5.76, 7.62, 0.11], "Al16": [0.41, 1.99, 6.55], "Al19": [8.68, 7.14, 4.83], "Al24": [7.61, 5.11, 9.58], "Al26": [6.62, 3.46, 0.89], "Mg30": [6.42, 5.45, 6.66], "Mg36": [9.95, 3.73, 0.61], "Mg37": [1.63, 7.18, 4.96], "Mg42": [4.61, 4.76, 9.03], "O46": [10.1, 7.17, 3.89], "O47": [0.77, 5.77, 7.14], "O48": [8.72, 6.09, 6.28], "O51": [2.69, 5.51, 9.79], "O52": [7.97, 9.89, 10.28], "O55": [8.36, 7.55, 8.72], "O58": [0.57, 7.49, 9.12], "O59": [0.42, 5.26, 1.86], "O62": [-0.92, 5.07, 9.25], "O67": [9.63, 0.6, 6.22], "O68": [9.7, 3.42, 6.47], "O69": [-0.27, 9.9, 8.77], "O70": [7.18, 1.86, 0.51], "O71": [3.41, 2.63, 2.48], "O74": [4.77, 6.86, 3.04], "O75": [3.4, 3.03, 8.53], "O78": [1.57, 3.59, 0.27], "O79": [7.3, 6.51, 3.92], "O80": [0.57, 2.74, 2.66], "O91": [1.13, 1.92, 8.18], "O92": [6.82, 4.36, 8.22], "O99": [6.12, 6.09, 9.95], "O101": [1.92, 2.13, 5.69], "O104": [8.07, 4.32, 0.4], "Y105": [1.33, 4.15, 8.63]}}]}